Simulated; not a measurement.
{"fragment": "NiCl2", "formula": "NiCl2", "covered_by": "CH3*, 6 in the cell, or 5.2 a nm²", "face": "NiSi₂(111)", "about": "Part of a network of reactions for the thermal atomic layer deposition of NiSi2 on itself. The slab was cut from the crystal at rev-vdW-DF2's lattice (a = 5.437 Å), and is 10.9 Å thick, with its lowest 50% of atoms held and Si outermost. In rev-vdW-DF2 it had the lowest surface energy of 18 endings of 9 low-index faces that aren't polar, each in its smallest cell, at chemical potentials midway between those of the film's equilibria with its two neighbouring solids. In rev-vdW-DF2's tests of this slab with Cl, CO and an adatom, a finer k-mesh than the energies' moved an energy of adsorption by up to 0.02 eV (2.5%), a wider cell (where the site was the same) by 0.009 eV (1.1%), and more held layers by 0.01 eV (1.2%), where the percentages are of those energies' mean size.", "method": "Plane-wave PAW DFT in our DFT code. rev-vdW-DF2 made the structures and vibrations, from starts that learned potentials proposed, and r²SCAN+rVV10, optB88-vdW and RPBE are single points on those structures. optB88-vdW is close kin to rev-vdW-DF2, so their agreement shows little. RPBE has no dispersion, so it binds large fragments too weakly, to the slab and to each other. A star marks what is adsorbed. Energies are electronic, with no zero-point energy unless they say so. PET-MAD ran with D3 dispersion. The slab is Ni36Si72, with its lowest 54 atoms held, in a cell of 1.15 nm² by 27.5 Å, with a dipole correction. Its k-mesh is 2×2 shifted for structures and 3×3 shifted for energies, which are extrapolated from a Gaussian smearing of 0.2 eV. Each energy had a search for lower electronic states. rev-vdW-DF2's also tested for a magnet, and the other methods have spin only where it found one. In a bond or a structure the slab's atoms are marked (s) and the layer's (l), and z is from the slab's highest atom under the layer alone. Atoms count as bonded within 1.22 times the sum of their covalent radii plus 0.1 Å, and hollows of different stacking aren't told apart. Wavenumbers are with the slab held still, so by the reduced mass the stretch of a bond to one of its atoms is too low, by up to about half where that atom is much the lighter. The layer is held still too, so the stretch of a heavy atom's bond to one of its light atoms can be several times too low. The layer's copies are spectators, and whatever the equation names is added to them. Every structure has that same count, which stay whole on the slab but are arranged anew, and its energy is taken against the layer alone, as its own search arranged it, which needn't be the lowest way. What is added can squeeze the spectators into the rest of a small cell, which can cost more than on a wide face at this coverage. Only a metal atom that is added, bare or in a complex, may bond to spectators, and not if one of its ligands is their like. Any other bond to one counts as another species, and so as another step. Whether such a layer would form, or last at a process's temperature, isn't tested here.", "the_layer_alone_in_rev-vdW-DF2": {"copies_by_their_bonds": {"C to 1 Si": 6}}, "known_errors": ["Against 9 binding energies of H, O and small molecules on Ru, Rh and Ir, derived from measurements, the mean absolute error was 0.33 eV (29% of the mean size) in rev-vdW-DF2, 0.49 (43%) in r²SCAN+rVV10, 0.33 (29%) in optB88-vdW and 0.29 (25%) in RPBE. In rev-vdW-DF2, all of them were too strong. RPBE's error is mostly that of NH₃ and two alkanes, which it binds too weakly or not at all. In rev-vdW-DF2, 7 differences between them of over 0.2 eV (0.61 on average) were 25% off, and 100% had the right sign. So rev-vdW-DF2 missed our pass mark (0.2 eV and 25%, with differences under 50% off and 85% right in sign). Trends between faces are barely tested. No measured case had a halogen, a precursor or a large ligand, or was on Mo or a compound.", "In all 26 whole reactions that were checked against tabulated enthalpies (of metal halides, carbonyls and RuO₄), all four methods put the way from the gaseous precursor to the film too far uphill, by a mean 1.6 to 1.9 eV a molecule (47% to 57% of the mean size). Their spread doesn't show this error, and how it's shared among the steps is unknown.", "That check is of clean faces. Among spectators only two values were checked, water's binding among O on Ru and CO's barrier to burning among O on Rh (with 0.44 of a layer, against the measured 0.5), and the mean absolute error was 0.18 eV (20% of the mean size) in rev-vdW-DF2, 0.33 (37%) in r²SCAN+rVV10, 0.18 (21%) in optB88-vdW and 0.27 (30%) in RPBE. These are too few for a pass.", "A lower arrangement may exist. A fragment that is no step's reactant has seldom had such a start.", "Of 161 random states and tops on covered faces, a search twice as long from another seed found one lower by over 0.1 eV for 29 (18%), by 1.12 eV at most, and only a higher one for 25. It found one for 1 of the 2 that had none.", "In 14 random cases with no spin in the narrower cells, VASP's r²SCAN+rVV10 gave the saddles' heights over their two ends within 0.008 eV of this program's on average (1.0% of their mean size), and 0.04 eV at worst."], "search": "The learned potential PET-MAD relaxed 56 starts, and then 32 changes to the lowest. The starts brought the free molecule down onto the layer or into a hole in it, or took its poses from the clean face, so a lower form may lie behind a barrier. Some were set aside, as it broke up (9 starts). Another learned potential relaxed the lowest again. DFT relaxed 6 of the proposed structures.", "reaction": "NiCl2(g) → NiCl2*", "its_energy_eV": {"covered": {"rev-vdW-DF2": -3.0, "r²SCAN+rVV10": -2.63, "optB88-vdW": -3.02, "RPBE": -1.64, "range": "1.38 eV, 54% of their mean size (0.39 eV without RPBE)", "signs": "agree"}, "clean": {"rev-vdW-DF2": -3.18, "r²SCAN+rVV10": -2.77, "optB88-vdW": -3.18, "RPBE": -2.14}}, "rise_from_the_clean_face_eV": {"rev-vdW-DF2": 0.18, "r²SCAN+rVV10": 0.14, "optB88-vdW": 0.16, "RPBE": 0.51, "range": "0.37 eV, 149% of their mean size (0.04 eV without RPBE)", "signs": "agree"}, "entrance": "PET-MAD pressed the molecule through the layer onto the slab and lifted it off in several ways, and DFT relaxed only the highest point of the lowest one or two, with the height of its centre held and springs that keep its bonds from stretching far, which can raise it. A point whose layer then moved by over 0.8 Å is passed over, so the easiest way in may be lower. It lay 3.3 Å from the slab, and at -1.00 eV against the free molecule in rev-vdW-DF2. So no clear barrier over the gas was seen, but the potential may hide one further in. The layer moved by up to 0.3 Å in that relaxation, so a point further in may lie higher.", "in_rev-vdW-DF2": {"bonded": "Ni to 1 Ni and 2 Si; Cl to 1 Si (×2)", "bonded_on_the_clean_face": "Ni to 1 Ni and 2 Si; Cl to 1 Si (×2)", "bonds_to_the_slab_Å": {"Ni1–Si(s)": [2.25, 2.27], "Ni1–Ni(s)": [2.37], "Cl2–Si(s)": [2.44], "Cl3–Si(s)": [2.36]}, "own_bonds_Å": {"Ni1–Cl2": 2.28, "Ni1–Cl3": 2.3}, "bader_charge_e": -1.11, "bader_charges_e": {"Ni1": 0.08, "Cl2": -0.59, "Cl3": -0.61}, "work_function_eV": {"the_layer_alone": 4.17, "with_it": 4.72}, "wavenumbers_cm-1": "62 76 84 106 116 122 181 270 287", "to_the_nearest_spectators_Å": ["Cl3–H(l) 2.76", "Cl2–H(l) 2.78", "Ni1–H(l) 2.87"], "structure_Å": "Ni1 0.00 0.00 1.30; Cl2 0.68 1.78 2.54; Cl3 -1.25 -1.53 2.47; Ni(s) 0.74 -0.47 -0.91; Si(s) -1.22 -1.51 0.11; Si(s) 0.68 1.78 0.10; H(l) -4.00 -1.39 2.26; H(l) -0.59 4.25 2.26; H(l) -2.22 1.50 2.32"}, "doubts": ["Some of these results are doubtful; see the notes after them."], "notes_on_the_results": {"doubts": ["In rev-vdW-DF2 4 of 6 starts of NiCl2* didn't stay as they were. The lowest of those became NiCl* + Cl*, 0.17 eV below the given state, which may be short-lived.", "On PET-MAD 9 of 56 starts of NiCl2* broke up, so it may split where it reaches the slab, as most of those starts put it in a ready hole in the layer. Its state is only the lowest that stayed whole.", "On PET-MAD 18 of 48 starts of NiCl2* on the clean face broke up, so it may split as it lands. Its state is only the lowest that stayed whole."]}, "run_times": ["a search for a fragment's layers with the learned potential PET-MAD (180 atoms): 7,710 s on 16 vCPUs (AMD EPYC).", "anneals by molecular dynamics, and relaxations with a learned potential, and not DFT (132 atoms): 97 s on one shared H100.", "relaxations with a learned potential, and not DFT, 2 runs (132 to 135 atoms): 1 to 2 s each on one shared H100.", "rev-vdW-DF2 relaxation of a slab in our DFT code, 9 runs (132 to 135 atoms): 87 to 307 s each on 16 vCPUs (AMD EPYC).", "rev-vdW-DF2 single point on a slab in our DFT code, with a search for lower electronic states, 3 runs (132 to 135 atoms): 97 to 458 s each on 16 vCPUs (AMD EPYC, Intel Xeon).", "a search for a fragment's poses with the learned potential PET-MAD (111 atoms): 668 s on 16 vCPUs (AMD EPYC).", "a search for a fragment's poses among spectators with the learned potential PET-MAD (135 atoms): 914 s on 16 vCPUs (Intel Xeon).", "r²SCAN+rVV10 single point on a slab in our DFT code, with a search for lower electronic states, 2 runs (132 to 135 atoms): 200 to 629 s each on 16 vCPUs (AMD EPYC, Intel Xeon).", "optB88-vdW single point on a slab in our DFT code, with a search for lower electronic states, 2 runs (132 to 135 atoms): 57 to 85 s each on 16 vCPUs (AMD EPYC).", "RPBE single point on a slab in our DFT code, with a search for lower electronic states, 2 runs (132 to 135 atoms): 65 to 78 s each on 16 vCPUs (AMD EPYC, Intel Xeon).", "rev-vdW-DF2 force constants of an adsorbate by finite differences in our DFT code (135 atoms): 272 s on 16 vCPUs (AMD EPYC).", "rev-vdW-DF2 relaxation with a molecule's height held in our DFT code, with the learned potential PET-MAD choosing the steps, 2 runs (135 atoms): 528 to 633 s each on 16 vCPUs (Intel Xeon).", "rev-vdW-DF2 single point on a slab in our DFT code, with a search for lower electronic states (135 atoms): 746 s on 32 vCPUs (AMD EPYC).", "r²SCAN+rVV10 single point on a slab in our DFT code, with a search for lower electronic states (135 atoms): 1,042 s on 32 vCPUs (AMD EPYC).", "optB88-vdW single point on a slab in our DFT code, with a search for lower electronic states (135 atoms): 789 s on 32 vCPUs (AMD EPYC).", "RPBE single point on a slab in our DFT code, with a search for lower electronic states (135 atoms): 2,244 s on 32 vCPUs (Intel Xeon)."]}